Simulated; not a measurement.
{"formula": "ZrCo3Ge2", "space_group": "C2/m", "property": "relaxed structure and formation energy", "method": {"name": "r²SCAN", "program": "dft", "known_error": "On magnetic metals in our tests, it missed measured formation enthalpies by 0.08 eV per atom and volumes by 2% on average. Its competing phases and elements may have used any of our builds. Put on one zero, their energies agreed within 0.13 meV per atom in nine of ten, but about one magnetic run in fifty ended in another state."}, "notes": ["A learned potential took the relaxation's first steps, and DFT finished it. No distortion of lower symmetry was looked for, except any that an order of spins or orbitals brings, so the crystal may be unstable against one.", "The hull is built from a list of measured and predicted phases of these elements, in the same method. Most of those were relaxed by a learned potential and then loosely by DFT, which in a few left the potential's cell as it was.", "In our tests the cohesive energies of 22 transition metals missed by 0.4 eV per atom on average, and a compound carries its elements' errors in proportion.", "The states at the Fermi level are averaged over about 0.1 eV.", "A label such as Zr1 counts that element's sites, in the structure's order.", "The formation energy is relative to ω-Zr (lower in r²SCAN than its usual form), ferromagnetic fcc Co (lower in r²SCAN than its usual form) and diamond Ge.", "Our list of phases has no other structure of this formula, so none was compared.", "r²SCAN puts the magnetic metals Cr, Fe and Co too low in energy beside many of their compounds, so one that has been made can seem unstable, most of all where that element is among its competing phases. In our tests, the formation energies of CoSb, Co₂P, Zr₂Co, HfCo₂, FeGe, FeSi and Cr₃Si lay about 0.1 to 0.2 eV per atom above measured ones, but those of Pt's alloys with Cr or Fe (CrPt₃, FePt, FePt₃ and Fe₃Pt) lay about as far below.", "r²SCAN can give a metal moments that are too large, or that the real one lacks, and can choose the wrong order."], "caution": "Some of these results are doubtful; see the notes after them.", "structure": {"cell": {"a": 15.304, "b": 3.793, "c": 9.079, "beta": 108.68}, "sites": [["Zr", "2a", 0, 0, 0], ["Zr", "4i", 0.1511, 0, 0.6924], ["Co", "2d", 0, 0.5, 0.5], ["Co", "4i", 0.0432, 0, 0.3336], ["Co", "4i", 0.2106, 0, 0.394], ["Co", "4i", 0.3179, 0, 0.0193], ["Co", "4i", 0.3815, 0, 0.811], ["Ge", "4i", 0.2035, 0, 0.1378], ["Ge", "4i", 0.3606, 0, 0.5433], ["Ge", "4i", 0.4594, 0, 0.2136]], "relaxed_in": "r²SCAN", "before_relaxation": {"source": "a calculated one from the Alexandria database", "space_group": "C2/m", "cell": {"a": 15.328, "b": 3.744, "c": 9.169, "beta": 107.69}, "sites": [["Zr", "2a", 0, 0, 0], ["Zr", "4i", 0.161, 0, 0.7015], ["Co", "2d", 0, 0.5, 0.5], ["Co", "4i", 0.0445, 0, 0.3372], ["Co", "4i", 0.2126, 0, 0.3922], ["Co", "4i", 0.3195, 0, 0.0316], ["Co", "4i", 0.3824, 0, 0.8028], ["Ge", "4i", 0.1958, 0, 0.1308], ["Ge", "4i", 0.3603, 0, 0.5407], ["Ge", "4i", 0.4602, 0, 0.218]]}}, "values": {"formation_energy_eV_per_atom": -0.325, "energy_above_hull_meV_per_atom": 71, "cohesive_energy_eV_per_atom": 4.93, "band_gap_eV": 0.0, "states_at_fermi_level_per_eV_per_atom": 0.49, "unenhanced_sommerfeld_coefficient_mJ_per_K2_per_mol_of_atoms": 1.16, "density_g_per_cm3": 8.25, "volume_Å3_per_atom": 13.87, "magnetic_order": "antiferromagnetic", "kind_of_order_is_decided_in_this_method": false, "net_moment_μB_per_formula_unit": 0.0, "dimensions_of_bonding": 3, "is_polar": false, "nearest_neighbours_Å": {"Co–Ge": 2.26, "Zr–Co": 2.8, "Zr–Ge": 2.82}, "neighbours": {"Zr1": "6 Co (4 at 2.80 and 2 at 2.89 Å) and 6 Ge (4 at 2.92 and 2 at 2.96 Å)", "Zr2": "6 Ge (2 at 2.82, 2 at 2.85 and 2 at 2.95 Å) and 11 Co at 2.91 to 3.34 Å", "Co1": "4 Ge (2 at 2.29 and 2 at 2.47 Å), 4 Co at 2.64 Å and 4 Zr at 3.07 Å", "Co2": "4 Ge (2 at 2.35 and 2 at 2.44 Å), 5 Co (1 at 2.44, 2 at 2.64 and 2 at 2.76 Å) and 3 Zr (1 at 2.89, 1 at 2.91 and 1 at 3.14 Å)", "Co3": "4 Ge (1 at 2.26, 1 at 2.29 and 2 at 2.35 Å), 5 Co (1 at 2.44, 2 at 2.70 and 2 at 2.71 Å) and 3 Zr at 3.12 Å [distorted cuboctahedron]", "Co4": "4 Ge (1 at 2.31 and 3 at 2.33 Å), 3 Co (1 at 2.39 and 2 at 2.75 Å) and 3 Zr (2 at 3.14 and 1 at 3.24 Å)", "Co5": "4 Ge (1 at 2.35, 2 at 2.43 and 1 at 2.52 Å), 5 Co (1 at 2.39, 2 at 2.71 and 2 at 2.76 Å) and 3 Zr (2 at 2.80 and 1 at 3.34 Å)", "Ge1": "6 Co (1 at 2.29, 3 at 2.33 and 2 at 2.43 Å) and 3 Zr (2 at 2.95 and 1 at 2.96 Å)", "Ge2": "7 Co at 2.26 to 2.44 Å and 2 Zr at 2.82 Å", "Ge3": "5 Co at 2.31 to 2.52 Å, 4 Zr (2 at 2.85 and 2 at 2.92 Å) and 1 Ge at 2.93 Å"}, "shortest_distances_of_other_pairs_Å": {"Zr–Zr": 3.79}, "lowest_mixture_of_other_formulas": [{"formula": "Zr4Co7Ge6", "space_group": "Im-3m", "share_of_atoms": 0.708, "formation_energy_eV_per_atom": -0.535, "structure_is_from": "the Materials Project"}, {"formula": "CoGe", "space_group": "Pnma", "share_of_atoms": 0.167, "formation_energy_eV_per_atom": -0.104, "structure_is_by_analogy": true}, {"formula": "Co", "share_of_atoms": 0.125}], "energy_above_that_mixture_meV_per_atom": 71}, "notes_on_the_results": {"notes": ["The relaxed crystal is itself among the listed phases, one from Alexandria.", "The magnetic order is undecided, since the lowest states are too close to rank with confidence."]}, "run_times": {"relaxation_and_ground_state": ["The learned potential PET-OMat, first guess at the structure, which DFT may not use (18 atoms): 8 s on 4 vCPUs (Intel Xeon).", "r²SCAN single point, 5 runs (18 atoms, spin-polarised): from 35 s (36 k-points) to 6.6 min (432 k-points) on 4 vCPUs, summing to 15 min.", "r²SCAN single point, 13 runs: from 6 s (18 atoms, 135 k-points, light settings) to 2.8 min (36 atoms, 216 k-points, spin-polarised) on 16 vCPUs, summing to 7.9 min.", "r²SCAN single point (18 atoms, 432 k-points, spin-polarised): 5 s on one H100 GPU.", "r²SCAN relaxation, with its SCF unconverged (18 atoms, 180 k-points, spin-polarised): 4.5 min on 16 vCPUs (AMD EPYC).", "r²SCAN relaxation, with its SCF unconverged (18 atoms, 180 k-points, spin-polarised): 28 s on one H100 GPU.", "r²SCAN relaxation (18 atoms, 180 k-points, spin-polarised, 10 steps): 27 min on 32 vCPUs (AMD EPYC).", "r²SCAN relaxation, 2 runs (spin-polarised): 18 min (36 atoms, 90 k-points, 7 steps) and 20 min (18 atoms, 180 k-points, 6 steps) on 16 vCPUs (AMD EPYC).", "r²SCAN single point, 45 runs (spin-polarised, light settings): from 88 s (18 atoms, 135 k-points) to 21 min (36 atoms, 81 k-points) on 16 vCPUs, summing to 4.0 h.", "r²SCAN single point, 7 runs (spin-polarised, light settings): from 13 s (36 atoms, 72 k-points) to 2.3 min (36 atoms, 80 k-points) on one H100 GPU, summing to 10 min.", "r²SCAN single point (36 atoms, 72 k-points, spin-polarised, light settings): 7.8 min on 32 vCPUs (AMD EPYC).", "r²SCAN single point, with its SCF unconverged, 11 runs (spin-polarised, light settings): from 7.9 min to 51 min (both of those: 18 atoms, 135 k-points) on 4 vCPUs, summing to 3.5 h.", "r²SCAN single point, with its SCF unconverged (36 atoms, 72 k-points, spin-polarised, light settings): 12 min on 16 vCPUs (Intel Xeon).", "r²SCAN relaxation (36 atoms, 90 k-points, spin-polarised, 6 steps): 7 s on one H100 GPU.", "r²SCAN relaxation, 2 runs (18 atoms, 180 k-points, 6 steps): 33 s and 41 s (spin-polarised) on 16 vCPUs.", "r²SCAN single point with band energies (36 atoms, 216 k-points, bands at 147 k-points, spin-polarised): 9 s on one H100 GPU.", "Together these used 115 vCPU-hours and 11 min of an H100."]}}